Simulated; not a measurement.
{"material": "Ba₀.₅Sr₀.₅TiO₃/LaScO₃ on Sr₀.₅Ca₀.₅ZrO₃(001)", "family": "junctions of perovskite oxides", "design": {"substrate": "Sr0.5Ca0.5ZrO3", "face": "001", "first": "Ba0.5Sr0.5TiO3", "second": "LaScO3"}, "junction": "Ba₀.₅Sr₀.₅TiO₃/LaScO₃ on Sr₀.₅Ca₀.₅ZrO₃(001)", "structure": "perovskite", "substrate": "Sr₀.₅Ca₀.₅ZrO₃", "face": "(001)", "method": {"program": "dft", "version": "0.2.0 for most permittivities and relaxations of superlattices", "settings": "PAW at 520 eV. Each layer is relaxed in r²SCAN as a strained bulk crystal. Its band edges are those of a dielectric-dependent hybrid, which is PBE0 with its share of exact exchange set once to the inverse of the layer's electronic permittivity in r²SCAN. r²SCAN adds the shifts from a finer k-mesh and from spin–orbit coupling. The potentials at the atoms of an r²SCAN superlattice line up the two layers, whose middles are held while the interfaces relax, and the barriers are the mean of its two interfaces'."}, "check_against_measurements": {"summary": "The barrier for holes was compared with five measured junctions (Schafranek et al., 2011; Treske et al., 2015; Baniecki et al., 2017; Kim et al., 2019; Hoffmann et al., 2026), which are too few for a verdict. Two of the five are photoemission values that their authors think 0.3 and 0.4 eV too small, and two more junctions were left out since laboratories disagree. Its mean error was 0.58 eV in a value, more than the measured values' mean size of 0.34 eV, and 0.43 eV in a change between two junctions, which beats predicting no change (0.73 eV) only through one of the five. Two barriers calculated as 1.1 eV were measured as 0.16 and 0.30 eV, and one calculated as −0.54 eV as 0.15 eV. HSE06, which hadn't been chosen beforehand, did better on the same five, with 0.37 eV in a value and 0.16 eV in a change. The barrier for electrons did worse than predicting no change, with a mean error of 1.2 eV on six junctions, whose values were derived from valence offsets and gaps, or from tunnelling fits that their authors call underestimates (Kim et al., 2017 and 2019; Cho et al., 2021). Alloys and the gaps are unchecked.", "properties": {"barrier for holes": {"bar": "missed, with too few cases, an error in a change of 0.43 eV, against a bar of 0.35 and 0.73 for predicting no change, and an error in a value of 0.58 eV, against a bar of 0.17", "least_change_taken_as_resolved": "0.75 eV"}}, "failed": {"barrier for electrons": "an error in a change of 0.83 eV, against a bar of 0.13 and 0.27 for predicting no change"}}, "warnings": "An alloy is one small ordered cell, the interfaces are undoped, and the atoms don't vibrate. Whether a layer could be grown, or would relax its strain, separate or take another structure, is untested. Each bulk layer keeps a centre of inversion, so a ferroelectric is calculated unpolarised. The superlattice's free planes can polarise. In five junctions with a titanate, barring their moves in the plane changed the r²SCAN line-up by up to 0.05 eV. Relaxed in the DFT code's r²SCAN, eleven alloys' lattice constants lay from 0.1% below to 0.8% above the interpolated ones, so an alloy's strains can be out by that much. Two B cations in equal amounts are in rock-salt order, whose gap may be far from a random alloy's. The layers share an AO plane at one interface and a BO₂ plane at the other, and the barriers are the mean of the two. Those planes leave no charge even where the cations' valences differ, so any electron gas is left out.", "definitions": "The barrier for electrons is the second layer's conduction edge less the first's, and that for holes is the first's valence edge less the second's. Of the four methods, the last is the result, and the only one that the check against measurements speaks of. The substrate only sets the lattice in the plane. Strain is positive under tension, against a lattice that in an alloy is interpolated linearly between calculated ones.", "barriers_from_the_first_layer_into_the_second_eV": {"r²SCAN": {"electrons": 2.187, "holes": 0.196}, "HSE06": {"electrons": 2.46, "holes": 0.193}, "dielectric-dependent hybrid": {"electrons": 2.582, "holes": 0.457}, "that hybrid with spin–orbit coupling": {"electrons": 2.591, "holes": 0.449}}, "calculated_alignment": "straddling (type I)", "layers": [{"material": "Ba₀.₅Sr₀.₅TiO₃", "is_an_ordered_model_of_an_alloy": true, "strains_along_the_cell_vectors_in_the_plane_percent": [2.79, 2.79], "principal_strains_in_the_plane_percent": [2.79, 2.79], "strain_along_the_growth_percent": -1.72, "mean_bonds_A": {"Ti–O": 2.001}, "mean_B_O_B_angles_degrees": {"in the plane": 178.1, "across the plane": 179.9}, "electronic_permittivity_r2scan": 5.91, "share_of_exact_exchange": 0.169, "orbitals_of_the_edges_r2scan": {"valence": {"O 2p": 0.998}, "conduction": {"Ti 3d": 0.999}}, "gap_eV": {"r²SCAN": 2.049, "HSE06": 3.117, "dielectric-dependent hybrid": 3.127, "that hybrid with spin–orbit coupling": 3.122}, "structure_before_relaxing_A": {"symbols": ["O", "O", "O", "O", "O", "O", "O", "O", "O", "O", "O", "O", "Ti", "Ti", "Ti", "Ti", "Ba", "Sr", "Ba", "Sr"], "cell": [[5.742, 0.0, 0.0], [0.0, 5.742, 0.0], [0.0, 0.0, 7.770514]], "positions": [[1.29195, 1.57905, -0.194258], [4.16295, 1.29195, 0.194258], [1.57905, 4.45005, -0.194258], [4.45005, 4.16295, 0.194258], [0.287107, 0.0, 1.942628], [2.583893, 2.871, 1.942628], [1.29195, 1.57905, 4.079515], [4.16295, 1.29195, 3.690999], [1.57905, 4.45005, 4.079515], [4.45005, 4.16295, 3.690999], [-0.287107, 0.0, 5.827885], [3.158107, 2.871, 5.827885], [0.0, 0.0, 0.0], [2.871, 2.871, 0.0], [0.0, 0.0, 3.885257], [2.871, 2.871, 3.885257], [2.871, 0.0, 1.942628], [0.0, 2.871, 1.942628], [2.871, 0.0, 5.827885], [0.0, 2.871, 5.827885]]}, "structure_after_relaxing_A": {"symbols": ["O", "O", "O", "O", "O", "O", "O", "O", "O", "O", "O", "O", "Ti", "Ti", "Ti", "Ti", "Ba", "Sr", "Ba", "Sr"], "cell": [[5.742, 0.0, 0.0], [0.0, 5.742, 0.0], [0.0, 0.0, 7.764005]], "positions": [[1.41231, 1.45868, 7.762644], [4.329687, 1.458654, 0.001814], [1.412313, 4.283346, 7.762192], [4.32969, 4.28332, 0.001361], [0.002173, -7e-06, 1.941001], [2.868414, 2.871338, 1.941001], [1.41231, 1.45868, 3.883364], [4.329687, 1.458654, 3.880189], [1.412313, 4.283346, 3.883816], [4.32969, 4.28332, 3.880641], [5.739827, 7e-06, 5.823004], [2.873586, 2.870662, 5.823004], [-0.0, 0.0, 0.0], [2.871, 2.871, 0.0], [-0.0, 0.0, 3.882003], [2.871, 2.871, 3.882003], [2.870915, 3.8e-05, 1.941001], [0.000832, 2.871451, 1.941001], [2.871085, -3.8e-05, 5.823004], [-0.000832, 2.870549, 5.823004]]}}, {"material": "LaScO₃", "is_an_ordered_model_of_an_alloy": false, "strains_along_the_cell_vectors_in_the_plane_percent": [0.16, 0.16], "principal_strains_in_the_plane_percent": [0.16, 0.16], "strain_along_the_growth_percent": -0.24, "mean_bonds_A": {"Sc–O": 2.106}, "mean_B_O_B_angles_degrees": {"in the plane": 149.4, "across the plane": 147.3}, "electronic_permittivity_r2scan": 4.64, "share_of_exact_exchange": 0.216, "orbitals_of_the_edges_r2scan": {"valence": {"O 2p": 0.96, "La 5p": 0.011, "La 5d": 0.019, "La 4f": 0.006}, "conduction": {"O 2p": 0.022, "Sc 3d": 0.63, "La 5d": 0.098, "La 4f": 0.25}}, "gap_eV": {"r²SCAN": 4.432, "HSE06": 5.77, "dielectric-dependent hybrid": 6.166, "that hybrid with spin–orbit coupling": 6.162}, "structure_before_relaxing_A": {"symbols": ["O", "O", "O", "O", "O", "O", "O", "O", "O", "O", "O", "O", "Sc", "Sc", "Sc", "Sc", "La", "La", "La", "La"], "cell": [[5.742, 0.0, 0.0], [0.0, 5.742, 0.0], [0.0, 0.0, 8.099373]], "positions": [[1.29195, 1.57905, -0.202501], [4.16295, 1.29195, 0.202501], [1.57905, 4.45005, -0.202501], [4.45005, 4.16295, 0.202501], [0.287076, 0.0, 2.024843], [2.583924, 2.871, 2.024843], [1.29195, 1.57905, 4.252188], [4.16295, 1.29195, 3.847185], [1.57905, 4.45005, 4.252188], [4.45005, 4.16295, 3.847185], [-0.287076, 0.0, 6.07453], [3.158076, 2.871, 6.07453], [0.0, 0.0, 0.0], [2.871, 2.871, 0.0], [0.0, 0.0, 4.049687], [2.871, 2.871, 4.049687], [2.871, 0.0, 2.024843], [0.0, 2.871, 2.024843], [2.871, 0.0, 6.07453], [0.0, 2.871, 6.07453]]}, "structure_after_relaxing_A": {"symbols": ["O", "O", "O", "O", "O", "O", "O", "O", "O", "O", "O", "O", "Sc", "Sc", "Sc", "Sc", "La", "La", "La", "La"], "cell": [[5.742, 0.0, 0.0], [0.0, 5.742, 0.0], [0.0, 0.0, 8.087929]], "positions": [[1.183763, 1.694234, 7.664924], [4.054763, 1.176766, 0.423005], [1.687237, 4.565234, 7.664924], [4.558237, 4.047766, 0.423005], [0.566116, 0.17697, 2.021982], [2.304884, 3.04797, 2.021982], [1.183763, 1.694234, 4.466969], [4.054763, 1.176766, 3.62096], [1.687237, 4.565234, 4.466969], [4.558237, 4.047766, 3.62096], [5.175884, -0.17697, 6.065946], [3.437116, 2.69403, 6.065946], [0.0, -0.0, -0.0], [2.871, 2.871, -0.0], [0.0, -0.0, 4.043964], [2.871, 2.871, 4.043964], [2.925501, -0.230974, 2.021982], [-0.054501, 2.640026, 2.021982], [2.816499, 0.230974, 6.065946], [0.054501, 3.101974, 6.065946]]}}], "superlattice": {"thicknesses_A": {"Ba₀.₅Sr₀.₅TiO₃": 21.4, "LaScO₃": 26.3}, "atoms_held": [1, 3, 6, 8, 11, 14, 17, 20, 23, 26, 29, 31, 34, 36, 39, 42, 45, 48, 51, 53, 56, 59, 63, 66, 70, 73, 76, 79, 82, 85, 89, 92, 95, 98, 102, 105, 108, 111, 115, 118], "structure_before_relaxing_A": {"symbols": ["O", "O", "O", "O", "O", "O", "O", "O", "O", "O", "O", "O", "O", "O", "O", "O", "O", "O", "O", "O", "O", "O", "O", "O", "O", "O", "O", "O", "O", "O", "O", "O", "O", "Ti", "Ti", "Ti", "Ti", "Ti", "Ti", "Ti", "Ti", "Ti", "Ti", "Ti", "Ba", "Ba", "Ba", "Sr", "Sr", "Sr", "Ba", "Ba", "Sr", "Sr", "Sr", "O", "O", "O", "O", "O", "O", "O", "O", "O", "O", "O", "O", "O", "O", "O", "O", "O", "O", "O", "O", "O", "O", "O", "O", "O", "O", "O", "O", "O", "O", "O", "O", "O", "O", "O", "O", "O", "O", "O", "Sc", "Sc", "Sc", "Sc", "Sc", "Sc", "Sc", "Sc", "Sc", "Sc", "Sc", "Sc", "Sc", "La", "La", "La", "La", "La", "La", "La", "La", "La", "La", "La", "La", "La"], "cell": [[5.742, 0.0, 0.0], [0.0, 5.742, 0.0], [0.0, 0.0, 47.636783]], "positions": [[1.41231, 1.45868, 47.635422], [1.41231, 1.45868, 7.762644], [1.41231, 1.45868, 15.526649], [4.329687, 1.458654, 7.765819], [4.329687, 1.458654, 15.529824], [1.412313, 4.283346, 47.63497], [1.412313, 4.283346, 7.762192], [1.412313, 4.283346, 15.526197], [4.32969, 4.28332, 7.765366], [4.32969, 4.28332, 15.529371], [0.002173, 5.741993, 1.941001], [0.002173, 5.741993, 9.705006], [0.002173, 5.741993, 17.469011], [2.868414, 2.871338, 1.941001], [2.868414, 2.871338, 9.705006], [2.868414, 2.871338, 17.469011], [1.41231, 1.45868, 3.883364], [1.41231, 1.45868, 11.647369], [1.41231, 1.45868, 19.411374], [4.329687, 1.458654, 3.880189], [4.329687, 1.458654, 11.644194], [4.329687, 1.458654, 19.408199], [1.412313, 4.283346, 3.883816], [1.412313, 4.283346, 11.647821], [1.412313, 4.283346, 19.411826], [4.32969, 4.28332, 3.880641], [4.32969, 4.28332, 11.644646], [4.32969, 4.28332, 19.408651], [5.739827, 7e-06, 5.823004], [5.739827, 7e-06, 13.587009], [2.873586, 2.870662, 5.823004], [2.873586, 2.870662, 13.587009], [2.873586, 2.870662, 21.351014], [0.0, 0.0, -0.0], [0.0, 0.0, 7.764005], [0.0, 0.0, 15.52801], [2.871, 2.871, 7.764005], [2.871, 2.871, 15.52801], [0.0, 0.0, 3.882003], [0.0, 0.0, 11.646008], [0.0, 0.0, 19.410013], [2.871, 2.871, 3.882003], [2.871, 2.871, 11.646008], [2.871, 2.871, 19.410013], [2.870915, 3.8e-05, 1.941001], [2.870915, 3.8e-05, 9.705006], [2.870915, 3.8e-05, 17.469011], [0.000832, 2.871451, 1.941001], [0.000832, 2.871451, 9.705006], [0.000832, 2.871451, 17.469011], [2.871085, 5.741962, 5.823004], [2.871085, 5.741962, 13.587009], [5.741168, 2.870549, 5.823004], [5.741168, 2.870549, 13.587009], [5.741168, 2.870549, 21.351014], [1.183763, 1.694234, 22.949991], [1.183763, 1.694234, 31.03792], [1.183763, 1.694234, 39.125849], [4.054763, 1.176766, 23.796001], [4.054763, 1.176766, 31.88393], [4.054763, 1.176766, 39.971859], [4.054763, 1.176766, 0.423005], [1.687237, 4.565234, 22.949991], [1.687237, 4.565234, 31.03792], [1.687237, 4.565234, 39.125849], [4.558237, 4.047766, 23.796001], [4.558237, 4.047766, 31.88393], [4.558237, 4.047766, 39.971859], [4.558237, 4.047766, 0.423005], [0.566116, 0.17697, 25.394978], [0.566116, 0.17697, 33.482907], [0.566116, 0.17697, 41.570836], [2.304884, 3.04797, 25.394978], [2.304884, 3.04797, 33.482907], [2.304884, 3.04797, 41.570836], [1.183763, 1.694234, 27.839965], [1.183763, 1.694234, 35.927894], [1.183763, 1.694234, 44.015823], [4.054763, 1.176766, 26.993956], [4.054763, 1.176766, 35.081885], [4.054763, 1.176766, 43.169814], [1.687237, 4.565234, 27.839965], [1.687237, 4.565234, 35.927894], [1.687237, 4.565234, 44.015823], [4.558237, 4.047766, 26.993956], [4.558237, 4.047766, 35.081885], [4.558237, 4.047766, 43.169814], [5.175884, 5.56503, 21.351013], [5.175884, 5.56503, 29.438942], [5.175884, 5.56503, 37.526871], [5.175884, 5.56503, 45.6148], [3.437116, 2.69403, 29.438942], [3.437116, 2.69403, 37.526871], [3.437116, 2.69403, 45.6148], [0.0, 0.0, 23.372996], [0.0, 0.0, 31.460925], [0.0, 0.0, 39.548854], [2.871, 2.871, 23.372996], [2.871, 2.871, 31.460925], [2.871, 2.871, 39.548854], [2.871, 2.871, 0.0], [0.0, 0.0, 27.41696], [0.0, 0.0, 35.504889], [0.0, 0.0, 43.592818], [2.871, 2.871, 27.41696], [2.871, 2.871, 35.504889], [2.871, 2.871, 43.592818], [2.925501, 5.511026, 25.394978], [2.925501, 5.511026, 33.482907], [2.925501, 5.511026, 41.570836], [5.687499, 2.640026, 25.394978], [5.687499, 2.640026, 33.482907], [5.687499, 2.640026, 41.570836], [2.816499, 0.230974, 21.351013], [2.816499, 0.230974, 29.438942], [2.816499, 0.230974, 37.526871], [2.816499, 0.230974, 45.6148], [0.054501, 3.101974, 29.438942], [0.054501, 3.101974, 37.526871], [0.054501, 3.101974, 45.6148]]}, "structure_after_relaxing_A": {"symbols": ["O", "O", "O", "O", "O", "O", "O", "O", "O", "O", "O", "O", "O", "O", "O", "O", "O", "O", "O", "O", "O", "O", "O", "O", "O", "O", "O", "O", "O", "O", "O", "O", "O", "Ti", "Ti", "Ti", "Ti", "Ti", "Ti", "Ti", "Ti", "Ti", "Ti", "Ti", "Ba", "Ba", "Ba", "Sr", "Sr", "Sr", "Ba", "Ba", "Sr", "Sr", "Sr", "O", "O", "O", "O", "O", "O", "O", "O", "O", "O", "O", "O", "O", "O", "O", "O", "O", "O", "O", "O", "O", "O", "O", "O", "O", "O", "O", "O", "O", "O", "O", "O", "O", "O", "O", "O", "O", "O", "O", "Sc", "Sc", "Sc", "Sc", "Sc", "Sc", "Sc", "Sc", "Sc", "Sc", "Sc", "Sc", "Sc", "La", "La", "La", "La", "La", "La", "La", "La", "La", "La", "La", "La", "La"], "cell": [[5.742, 0.0, 0.0], [0.0, 5.742, 0.0], [0.0, 0.0, 47.636783]], "positions": [[1.340207, 1.469984, 47.242562], [1.41231, 1.45868, 7.762644], [1.347849, 1.421289, 15.503452], [4.329687, 1.458654, 7.765819], [4.272614, 1.497944, 15.58038], [1.522614, 4.454892, 47.219325], [1.412313, 4.283346, 7.762192], [1.343268, 4.314157, 15.500516], [4.32969, 4.28332, 7.765366], [4.267216, 4.250564, 15.579285], [0.164351, 5.708021, 1.905312], [0.002173, 5.741993, 9.705006], [0.065978, 5.737248, 17.5016], [2.669176, 2.836596, 1.982638], [2.868414, 2.871338, 9.705006], [2.671459, 2.872994, 17.474017], [1.383371, 1.401786, 3.947507], [1.41231, 1.45868, 11.647369], [1.37792, 1.419803, 19.627207], [4.375972, 1.404692, 3.812371], [4.329687, 1.458654, 11.644194], [4.283586, 1.458281, 19.278862], [1.4142, 4.2337, 3.950984], [1.412313, 4.283346, 11.647821], [1.461235, 4.416027, 19.634831], [4.267771, 4.231784, 3.813424], [4.32969, 4.28332, 11.644646], [4.331997, 4.232042, 19.283461], [5.705285, -0.042727, 5.822891], [5.739827, 7e-06, 13.587009], [2.908227, 2.844499, 5.838168], [2.873586, 2.870662, 13.587009], [3.17205, 2.761036, 21.306727], [-0.057015, 0.04529, -0.056054], [0.0, 0.0, 7.764005], [0.149496, -0.000518, 15.539006], [2.871, 2.871, 7.764005], [3.013947, 2.872816, 15.550264], [0.02023, 0.164267, 3.875233], [0.0, 0.0, 11.646008], [0.124603, 0.033967, 19.461053], [2.831395, 3.023123, 3.867404], [2.871, 2.871, 11.646008], [3.089744, 2.902137, 19.426541], [2.872256, 0.041156, 1.926661], [2.870915, 3.8e-05, 9.705006], [2.924721, 0.00413, 17.472547], [-0.011451, 2.957164, 2.017971], [0.000832, 2.871451, 9.705006], [0.115072, 2.874153, 17.449368], [2.878407, 5.7764, 5.838277], [2.871085, 5.741962, 13.587009], [5.720806, 2.939648, 5.866055], [5.741168, 2.870549, 13.587009], [5.809102, 3.002796, 21.356879], [1.214141, 1.672044, 23.062074], [1.183763, 1.694234, 31.03792], [1.186588, 1.691986, 39.123691], [4.050811, 1.1476, 23.674426], [4.054763, 1.176766, 31.88393], [4.059067, 1.180596, 39.977706], [4.34481, 1.333837, 0.071776], [1.785369, 4.633105, 23.005989], [1.687237, 4.565234, 31.03792], [1.686465, 4.564636, 39.125406], [4.585036, 4.036465, 23.745934], [4.558237, 4.047766, 31.88393], [4.556973, 4.050902, 39.980066], [4.514331, 4.230617, 0.105455], [0.553684, 0.155236, 25.396822], [0.566116, 0.17697, 33.482907], [0.565364, 0.180701, 41.569906], [2.323507, 3.059518, 25.394522], [2.304884, 3.04797, 33.482907], [2.304272, 3.046705, 41.562591], [1.194887, 1.690405, 27.833719], [1.183763, 1.694234, 35.927894], [1.160778, 1.711885, 44.008715], [4.064996, 1.183694, 26.963832], [4.054763, 1.176766, 35.081885], [4.036761, 1.148872, 43.197197], [1.689216, 4.561052, 27.843682], [1.687237, 4.565234, 35.927894], [1.722274, 4.593911, 43.985717], [4.566431, 4.046947, 26.980864], [4.558237, 4.047766, 35.081885], [4.579263, 4.03059, 43.201946], [5.329799, 5.683313, 21.298329], [5.174546, 5.565597, 29.436088], [5.175884, 5.56503, 37.526871], [5.28093, 5.616819, 45.625471], [3.443474, 2.690817, 29.436413], [3.437116, 2.69403, 37.526871], [3.377109, 2.725169, 45.568603], [0.061017, -0.016086, 23.379196], [0.0, 0.0, 31.460925], [0.000433, 0.000841, 39.546397], [2.850619, 2.865719, 23.385305], [2.871, 2.871, 31.460925], [2.871829, 2.870783, 39.545208], [2.907522, 2.929475, -0.063405], [0.001337, -0.001177, 27.411766], [0.0, 0.0, 35.504889], [0.020063, -0.010741, 43.585431], [2.883676, 2.875218, 27.413619], [2.871, 2.871, 35.504889], [2.85526, 2.862653, 43.578741], [2.936141, 5.516472, 25.359948], [2.925501, 5.511026, 33.482907], [2.927669, 5.506454, 41.571796], [5.703906, 2.639539, 25.36492], [5.687499, 2.640026, 33.482907], [5.68637, 2.636491, 41.578222], [2.904944, 0.186059, 21.406855], [2.814816, 0.230497, 29.434222], [2.816499, 0.230974, 37.526871], [2.834455, 0.191213, 45.606257], [0.061859, 3.101429, 29.429323], [0.054501, 3.101974, 37.526871], [0.017044, 3.044193, 45.667691]]}}, "run_times": ["r²SCAN relaxation of a strained layer in the DFT code, 4 runs (20 atoms): 28 to 97 s each on 16 vCPUs (AMD EPYC, Intel Xeon).", "r²SCAN bands and permittivity of a strained layer in the DFT code, 2 runs (20 atoms): 69 to 77 s each on 16 vCPUs (AMD EPYC).", "r²SCAN, HSE06, dielectric-dependent hybrid and spin–orbit levels of a strained layer in the DFT code, 2 runs (20 atoms): 222 to 417 s each on 16 vCPUs (Intel Xeon).", "r²SCAN relaxation of the superlattice (120 atoms): 259 s on 16 vCPUs (Intel Xeon)."]}